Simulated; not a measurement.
{"formula": "C9H27Si3Sn", "space_group": "R32", "property": "effective masses", "method": {"name": "r²SCAN+rVV10 without spin–orbit coupling or phonons, as the bare bands' conductivity masses, averaged over each edge's carriers at 300 K", "program": "The DFT code and BoltzTraP2 26.3.1"}, "notes": ["A carrier's mass is the harmonic mean over directions.", "The distance to the next band is the least at one k-point, among the states within 0.1 eV of the edge.", "Spin–orbit coupling on its heavy atoms can change the masses markedly.", "Coordinates of k are in the reciprocal axes of the conventional cell.", "The remaining notes are on the crystal's structure and ground state.", "In a crystal of molecules, the gap in r²SCAN+rVV10 was typically 35 to 45% narrower than by G₀W₀ in our tests."], "caution": "Some of these results are doubtful; see the notes after them.", "values": {"electron_mass_mₑ": 0.85, "electron_masses_by_direction_mₑ": {"in the ab plane": 0.64, "along c": 2.5}, "electron_density_of_states_mass_mₑ": 1.1, "effective_density_of_conduction_states_at_300_K_per_cm3": 2.8e+19, "conduction_bottom_at": "Γ", "distance_to_the_next_conduction_band_eV": 0.35, "hole_mass_mₑ": 4.0, "hole_masses_by_direction_mₑ": {"in the ab plane": 4.4, "along c": 3.4}, "hole_density_of_states_mass_mₑ": 5.6, "effective_density_of_valence_states_at_300_K_per_cm3": 3.3e+20, "valence_top_at": "zone-boundary point k = (0.5, 0.5, 0)", "distance_to_the_next_valence_band_eV": 0.01}, "structure": {"cell": {"a": 16.43, "c": 11.733}, "sites": [["Sn", "6c", 0, 0, 0.1195], ["Si", "18f", 0.0812, 0.1665, 0.2083], ["C", "18f", -0.003, 0.2159, 0.8053], ["C", "18f", 0.0562, 0.8997, 0.3645], ["C", "18f", 0.0841, 0.616, 0.81], ["H", "18f", -0.0164, 0.8446, 0.3794], ["H", "18f", 0.0374, 0.2901, 0.23], ["H", "18f", 0.0195, 0.5875, 0.8605], ["H", "18f", 0.0667, 0.9635, 0.4067], ["H", "18f", 0.0147, 0.238, 0.8939], ["H", "18f", -0.0256, 0.756, 0.1412], ["H", "18f", 0.0766, 0.8081, 0.0562], ["H", "18f", 0.0631, 0.2404, 0.7591], ["H", "18f", 0.1019, 0.8782, 0.4068]], "relaxed_in": "r²SCAN+rVV10", "starting_structure": "a measured one from the Crystallography Open Database"}, "ground_state": {"method": "r²SCAN+rVV10", "program": "dft", "energy_above_hull_meV_per_atom": 64, "magnetic_order": "none"}, "notes_on_the_results": {"notes": ["The remaining notes are on the crystal's structure and ground state.", "The crystal's relaxation moved far from the starting structure."], "on_the_method": {"known_error": "We have no test on crystals of molecules or on bands as narrow as its holes', whose masses depend strongly on the functional, and whose real carriers often hop as small polarons."}}, "run_times": {"this_property": ["r²SCAN+rVV10 single point with band energies, 5 runs (80 atoms, 3×3×3 k-mesh): from 18 s (bands at 13 k-points) to 2.8 min (bands at 320 k-points) on 16 vCPUs (AMD EPYC), summing to 7.9 min.", "BoltzTraP2, band interpolation and Boltzmann transport (80 atoms, 5 bands, 231 irreducible k-points): 3 s on 4 vCPUs (Intel Xeon).", "Together these used 2.1 vCPU-hours."]}}